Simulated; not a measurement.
{"formula": "TaFe4Pd", "space_group": "F-43m", "property": "Bader charges", "method": {"name": "r²SCAN, with Bader's analysis of the density", "program": "our DFT code", "known_error": "In our tests on over 100 crystals, our DFT code's and VASP's mean charges of an element differed by 0.01 e in the median, and by about 0.3 e at most, in perchlorates, where our DFT code's match a calculation with all the electrons."}, "notes": ["A Bader charge is not an oxidation state: in a salt it's usually smaller, and in an alloy it also counts how the atoms share the space.", "Our own script averages the atoms' charges, and gives any maximum of the density on a bond between two like atoms of a non-metal or metalloid to those atoms.", "Electrons between the atoms, as in an electride, count as an atom's unless the density has a maximum there.", "The values leave out spin–orbit coupling.", "The remaining notes are on the crystal's structure and ground state.", "r²SCAN puts the magnetic metals Cr, Fe and Co too low in energy beside many of their compounds, so one that has been made can seem unstable, most of all where that element is among its competing phases.", "The magnetic orders were compared without spin–orbit coupling, which is strong on Ta, and can change which is lowest.", "r²SCAN can give a metal moments that are too large, or that the real one lacks, and can choose the wrong order."], "values": {"mean_charges_e": {"Ta": 1.2, "Fe": -0.12, "Pd": -0.71}, "mean_basin_volumes_Å3": {"Ta": 14.4, "Fe": 11.8, "Pd": 17.1}}, "structure": {"cell": {"a": 6.8}, "sites": [["Ta", "4a", 0, 0, 0], ["Fe", "16e", 0.626, 0.626, 0.626], ["Pd", "4c", 0.25, 0.25, 0.25]], "relaxed_in": "r²SCAN", "starting_structure": "a calculated one from the Alexandria database"}, "ground_state": {"method": "r²SCAN", "program": "our DFT code", "energy_above_hull_meV_per_atom": 57, "magnetic_order": "ferrimagnetic"}, "run_times": {"this_property": ["Our DFT code, r²SCAN single point with Bader charges (6 atoms, 10×10×10 k-mesh, spin-polarised): 50 s on 4 vCPUs (AMD EPYC)."]}}